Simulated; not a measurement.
{"formula": "TiGeO4", "space_group": "P2_1/c", "property": "point defect", "of": {"defect": "Cl on O's site", "site": ["O", "4e", 0.3534, 0.7023, 0.6571]}, "method": {"name": "HSE06 supercell at one k-point, with the atoms held where r²SCAN left them after a search in PBEsol, and corrected for its size", "program": "VASP 6.6.1, with our DFT code for the band gap and the permittivities, and pydefect 0.10.1 for the correction"}, "notes": ["Charges from +1 to −1 were calculated, in a supercell of 96 atoms whose images lie 10.7 Å apart. There, at one mean-value k-point, away from Γ, VASP relaxed eleven defect structures with PBEsol, and then, with r²SCAN, the best at each charge that the defect held. A relaxation stops, often at its first step in the second functional, once it is predicted to gain under 4 meV more in the first or 8 meV in the second, and that gain is counted. One that runs out of steps may have up to 50 meV left. The size correction (after Kumagai and Oba) uses a static permittivity of 33 to 188 by axis. Of two sites it is on the one that is lowest at a charge of +1, by 0.18 eV in PBEsol. Its other charges were started only there, and on another site its levels may differ.", "Only the nearest neighbours are listed, so longer bonds may be left out.", "In such a compound of Ti, HSE06's gap may be too wide as well as too narrow, and the levels' depths err with it.", "The remaining notes are on the crystal's structure and ground state.", "The gap in r²SCAN is typically 20 to 30% too narrow, by our tests."], "caution": "Some of these results are doubtful; see the notes after them.", "values": {"host_band_gap_eV": 3.22, "stable_charges": [1, 0], "further_charges_may_be_stable": true, "transition_levels": [{"charges": "+1/0", "above_valence_band_eV": 3.06, "below_conduction_band_eV": 0.16}]}, "structure": {"cell": {"a": 5.373, "b": 4.492, "c": 5.347, "beta": 113.47}, "sites": [["Ti", "2a", 0, 0, 0], ["Ge", "2d", 0.5, 0, 0.5], ["O", "4e", 0.1603, 0.1864, 0.3554], ["O", "4e", 0.3534, 0.7023, 0.6571]], "relaxed_in": "r²SCAN", "starting_structure": "a calculated one from the Alexandria database"}, "ground_state": {"method": "r²SCAN", "program": "our DFT code", "energy_above_hull_meV_per_atom": 46, "magnetic_order": "none"}, "notes_on_the_results": {"notes": ["VASP then ran HSE06 on two of the defect's structures and on the perfect cell, with the atoms held. Those are the states that were stable in r²SCAN or might become so, and the hybrid hasn't tested any other charge. The valence-band top is the perfect cell's highest level, moved by r²SCAN's step from its k-point to the true top, and the gap of 3.2 eV is HSE06's by our DFT code.", "As the Fermi level rises through the gap, the defect's charge goes from +1 to 0. (+1/0) lies 3.06 eV above the valence-band top and 0.16 eV below the conduction-band bottom. No negative state was found to be stable in the gap (but no starting structure put a second electron into the first one's distortion).", "Counting from the valence-band top, the study from r²SCAN's energies, in the same gap, has (+1/0) at 3.13 eV. That study's energy at a charge of 0 isn't plain r²SCAN's, whose self-interaction tends to spread a carrier. The trapped electron's energy is taken from its orbital, as calculated in the same structure without that carrier.", "At a charge of +1, it has 2 Ge at 2.20 to 2.23 Å, 1 Ti at 2.32 Å and 1 O at 2.57 Å, where O had 2 Ge at 1.91 Å, 1 Ti at 1.97 Å and 1 O at 2.48 Å. At a charge of 0, with one unpaired electron and 80% of the atoms' spin on one Ti, it has 2 Ge at 2.19 to 2.22 Å, 1 Ti at 2.27 Å and 1 O at 2.60 Å, where O had 2 Ge at 1.91 Å, 1 Ti at 1.97 Å and 1 O at 2.48 Å.", "At a charge of −1 the extra electrons spread widely from each of the search's usual starting structures that settled in PBEsol, whose conduction band lies too low. So four distorted starting structures were relaxed again at a k-point where that band lies 0.07 eV higher. None gave a settled structure with those electrons localised in the gap. A DX centre isn't ruled out."], "on_the_method": {"known_error": "Twenty donors' levels were 0.13 eV from measured ones on average, but the eight deeper than 0.1 eV were 0.3 off and the worst 1.2."}}, "run_times": {"this_property": ["Our DFT code, r²SCAN single point (12 atoms, 72 k-points): 7 s on 4 vCPUs (Intel Xeon).", "Our DFT code, HSE06 single point with band energies (12 atoms, 90 k-points, bands at 1 k-point): 43 s on 16 vCPUs (Intel Xeon).", "Our DFT code, r²SCAN single point with band energies (12 atoms, 160 k-points, bands at 4 k-points): 13 s on 4 vCPUs (Intel Xeon).", "Our DFT code, r²SCAN DFPT Γ-point phonons, permittivity and Born charges with their ground state (12 atoms, 120 k-points, further k-points of its own for the field's response): 38 s on 16 vCPUs (AMD EPYC).", "Our DFT code, r²SCAN DFPT Γ-point phonons with their ground state (12 atoms, 480 k-points): 62 s on 16 vCPUs (AMD EPYC).", "pydefect, finite-size charge corrections, 14 runs: 2 to 4 s each on 4 vCPUs, summing to 34 s.", "Its runs, timed or not, include those on the perfect crystal, and the semilocal search for the defect's structures."]}}